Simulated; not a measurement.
{"formula": "Y2BiIrO8", "space_group": "Cmmm", "property": "Mössbauer parameters", "of": {"nucleus": "193Ir"}, "method": {"name": "r²SCAN", "program": "dft", "known_error": "These runs use the DFT code's usual PAW data, as the ground state did."}, "notes": ["The hyperfine field rests on the calculated magnetic order, leaves out its orbital and dipolar parts, which can be as large, and isn't given as a value. It has hardly been tested at this nucleus, and may be several times off.", "Spin–orbit coupling is left out, which can move the gradients at and beside Bi and Ir. In our tests it moved some heavy elements' by next to nothing, and Bi's in Bi₂Se₃ by over half.", "The gradients are those of the magnetic state, whose order, uneven filling of the orbitals or slight distortion can give a site a gradient or an asymmetry that the structure's symmetry forbids.", "The gradient at Ir depends on how its open d shell is filled, which spin–orbit coupling, left out here, can change. In our tests on four salts of Fe with nearly degenerate d orbitals, the splittings were mostly 1.6 to 3 times too large.", "The remaining notes are on the crystal's structure and ground state.", "The magnetic orders were compared without spin–orbit coupling, which is strong on Ir, and can change which is lowest.", "r²SCAN can choose the wrong magnetic order, or give one to a crystal that really has none."], "caution": "The crystal's structure or ground state is in some doubt; see the notes after the results.", "values": {"sites": {"Ir": {"isomer_shift_mm_per_s": 0.24, "quadrupole_splitting_mm_per_s": -0.94, "Vzz_1e21_V_per_m2": -5.91, "asymmetry": 0.4, "Vzz_axis": "along a (towards a neighbouring O)", "contact_hyperfine_field_T": null}}}, "structure": {"cell": {"a": 6.93, "b": 7.125, "c": 6.652}, "sites": [["Y", "4k", 0, 0, 0.2552], ["Bi", "2b", 0.5, 0, 0], ["Ir", "2c", 0.5, 0, 0.5], ["O", "4g", 0.1991, 0, 0], ["O", "4h", 0.2258, 0, 0.5], ["O", "8n", 0, 0.3209, 0.2705]], "relaxed_in": "r²SCAN", "starting_structure": "a calculated one from the Alexandria database"}, "ground_state": {"method": "r²SCAN", "program": "dft", "energy_above_hull_meV_per_atom": 39, "magnetic_order": "antiferromagnetic"}, "notes_on_the_results": {"notes": ["The parameters are for atoms at rest. Velocities are for the γ ray of 73 keV. The splitting has the sign of eQVzz, for the ground level's tabulated quadrupole moment Q of +751 mb (Stone, IAEA, INDC(NDS)-0833, 2021).", "At Ir the calculation gives a contact hyperfine field of size 68.6 T.", "By Löwdin's projections in the DFT code, Ir's d orbitals hold 6.65 electrons, and dxy + dx²−y² − (dxz + dyz)/2 − dz² is +0.30, with z along the axis of Vzz. These counts move charge from anions to cations, so they compare only between sites with like neighbours, and to about 0.03 electron. A positive imbalance makes Vzz more positive, but uneven p orbitals, which aren't counted, often outweigh it.", "The isomer shift is against Ir metal, from the density at the nucleus by a straight line that is fitted to the measured shifts of 7 sites. So few sites make the known error itself unsure, and five of them are complex ions, which we calculated in salts of our own choice.", "The remaining notes are on the crystal's structure and ground state.", "Without a U, the gap in r²SCAN of a compound with moments on an open d shell can be several times too narrow."]}, "run_times": {"this_property": ["r²SCAN single point with electric field gradients (24 atoms, 128 k-points, spin-polarised): 2.1 min on 4 vCPUs (Intel Xeon).", "r²SCAN single point (24 atoms, 128 k-points, spin-polarised): 16 s on 16 vCPUs (AMD EPYC).", "Together these used 13 vCPU-minutes."]}}